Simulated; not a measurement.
{"formula": "ZrNb(PO4)3", "space_group": "R3c", "property": "band gap", "method": {"name": "HSE06, without phonons or spin–orbit coupling, but for the values that name the coupling", "program": "dft"}, "notes": ["Coordinates of k are in the reciprocal axes of the conventional cell."], "structure": {"cell": {"a": 8.811, "c": 22.519}, "sites": [["Zr", "6a", 0, 0, -0.0022], ["Nb", "6a", 0, 0, 0.2159], ["P", "18b", 0.0584, 0.3805, 0.2749], ["O", "18b", 0.0201, 0.1954, 0.5537], ["O", "18b", 0.0463, 0.2002, 0.2653], ["O", "18b", 0.1418, 0.458, 0.6182], ["O", "18b", 0.1755, 0.4663, 0.3299]], "relaxed_in": "r²SCAN", "starting_structure": "a calculated one from the Materials Project"}, "values": {"band_gap_eV": 4.65, "gap_type": "direct", "valence_top_at": "zone-boundary point k = (0, 0.5, 1)", "conduction_bottom_at": "zone-boundary point k = (0, 0.5, 1)", "least_direct_gap_eV": 4.65, "band_gap_with_spin_orbit_eV": 4.64}, "ground_state": {"method": "r²SCAN", "program": "dft", "energy_above_hull_meV_per_atom": 0, "band_gap_eV": 3.56, "magnetic_order": "none"}, "notes_on_the_results": {"notes": ["The gap with spin–orbit coupling is HSE06's, less the 0.01 eV that the coupling takes from the gap in r²SCAN on this structure."], "on_the_method": {"known_error": "In our tests on 35 oxides of early transition metals to which it gave over 4 eV, HSE06's gap was always wider than the measured one, mostly an edge of absorption, by 1.0 eV on average."}}, "run_times": {"this_property": ["HSE06 single point with band energies (34 atoms, 16 k-points, bands at 2 k-points): 52 s on 16 vCPUs (AMD EPYC).", "r²SCAN+SOC single point with band energies (34 atoms, 25 k-points, with a search for the band edges over many further k-points): 94 s on 16 vCPUs (AMD EPYC).", "Together these used 39 vCPU-minutes.", "Of these, the runs added for a study of the band edges with spin–orbit coupling (methods run: r²SCAN+SOC) used 25 vCPU-minutes.", "A calculation may also rest on runs that weren't added for it."]}}